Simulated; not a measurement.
{"formula": "La2Rh3AlSi4", "space_group": "P-4m2", "property": "Bader charges", "method": {"name": "r²SCAN, with Bader's analysis of the density", "program": "our DFT code", "known_error": "In our tests on over 100 crystals, our DFT code's and VASP's mean charges of an element differed by 0.01 e in the median, and by about 0.3 e at most, in perchlorates, where our DFT code's match a calculation with all the electrons."}, "notes": ["Sites are numbered by element in the order of the structure's list, and are given only where an element's atoms differ by 0.05 e or more.", "A Bader charge is not an oxidation state: in a salt it's usually smaller, and in an alloy it also counts how the atoms share the space.", "Our own script averages the atoms' charges, and gives any maximum of the density on a bond between two like atoms of a non-metal or metalloid to those atoms.", "Electrons between the atoms, as in an electride, count as an atom's unless the density has a maximum there."], "values": {"mean_charges_e": {"La": 1.55, "Rh": -1.28, "Al": 1.68, "Si": -0.24}, "charges_of_unlike_sites_e": {"Rh1": -1.05, "Rh2": -1.39, "Si1": 0.46, "Si2": 0.44, "Si3": -0.92}, "mean_basin_volumes_Å3": {"La": 20.2, "Rh": 20.9, "Al": 8.2, "Si": 17.1}}, "structure": {"cell": {"a": 4.19, "c": 10.227}, "sites": [["La", "2g", 0, 0.5, 0.2579], ["Rh", "1a", 0, 0, 0], ["Rh", "2g", 0, 0.5, 0.619], ["Al", "1b", 0.5, 0.5, 0], ["Si", "1c", 0.5, 0.5, 0.5], ["Si", "1d", 0, 0, 0.5], ["Si", "2g", 0, 0.5, 0.8585]], "relaxed_in": "r²SCAN", "starting_structure": "a calculated one from the Alexandria database"}, "ground_state": {"method": "r²SCAN", "program": "our DFT code", "energy_above_hull_meV_per_atom": 70, "magnetic_order": "none"}, "run_times": {"this_property": ["Our DFT code, r²SCAN single point with Bader charges (10 atoms, 486 k-points): 37 s on 4 vCPUs (AMD EPYC)."]}}